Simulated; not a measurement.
{"series": "Responses to fields and strains: HfO2 with 4 X on cation sites and 4 N on anion sites, in a cell of 32 formula units, stress-free", "what_changes": "the element X", "about": "These values are gathered from the members' own records, and the series may have further members that aren't given here. A pair of members is compared in the methods that have both. The methods disagree on it if two put it in opposite orders, each by more than any stated margin, and it's otherwise too close to tell if one is within that margin. Signs are counted likewise. A percentage is null where the mean size is within the margin. Agreement between methods doesn't show that they're right.", "quantities": [{"quantity": "the polar phase's mean static permittivity", "methods_and_checks": ["DFT, for one domain at 0 K, from structures that the learned potential PET-MAD proposed. Each functional has its own relaxations. Against measurements, the static permittivity of stress-free cells in r²SCAN+rVV10 had errors of −31 to +145% (8 values) in HfO2 and its alloys and −11 to +27% (6 values) in ZrO2 and its alloys."], "members": [{"member": "Nb", "r²SCAN+rVV10": 23.4, "r²SCAN": 24.3, "PBEsol": 24.8, "LDA": 23.3, "HSE06": 23.4}, {"member": "Ta", "r²SCAN+rVV10": 22.6, "r²SCAN": 23.5, "PBEsol": 24.0, "LDA": 22.7, "HSE06": 22.5}, {"member": "V", "r²SCAN+rVV10": 25.5, "r²SCAN": 25.9, "PBEsol": 26.7, "LDA": 28.4, "HSE06": 25.5}], "agreement": {"margin": 0.3, "all methods": {"on_each_member's_sign": {"agree": 3, "disagree": 0}, "on_each_pair's_order": {"agree": 3, "disagree": 0}}, "r²SCAN against r²SCAN+rVV10": {"on_each_member's_sign": {"agree": 3, "disagree": 0}, "on_each_pair's_order": {"agree": 3, "disagree": 0}, "mean_difference": 0.733, "mean_absolute_difference_as_percent_of_the_mean_size": 3.1, "mean_absolute_difference_in_changes_between_members_as_percent_of_their_mean_size": 17.2}, "PBEsol against r²SCAN+rVV10": {"on_each_member's_sign": {"agree": 3, "disagree": 0}, "on_each_pair's_order": {"agree": 3, "disagree": 0}, "mean_difference": 1.33, "mean_absolute_difference_as_percent_of_the_mean_size": 5.6, "mean_absolute_difference_in_changes_between_members_as_percent_of_their_mean_size": 6.9}, "LDA against r²SCAN+rVV10": {"on_each_member's_sign": {"agree": 3, "disagree": 0}, "on_each_pair's_order": {"agree": 3, "disagree": 0}, "mean_difference": 0.967, "mean_absolute_difference_as_percent_of_the_mean_size": 4.3, "mean_absolute_difference_in_changes_between_members_as_percent_of_their_mean_size": 103.4}, "HSE06 against r²SCAN+rVV10": {"on_each_member's_sign": {"agree": 3, "disagree": 0}, "on_each_pair's_order": {"agree": 3, "disagree": 0}, "mean_difference": -0.0333, "mean_absolute_difference_as_percent_of_the_mean_size": 0.1, "mean_absolute_difference_in_changes_between_members_as_percent_of_their_mean_size": 3.4}}}, {"quantity": "the polar phase's e33, in C/m²", "methods_and_checks": ["DFT, for one domain at 0 K, from structures that the learned potential PET-MAD proposed. Each functional has its own relaxations. Signs are for an axis along the polarisation, as counted from the fluorite structure. This quantity wasn't checked against measurements in HfO2 or ZrO2."], "members": [{"member": "Nb", "r²SCAN+rVV10": -1.21, "r²SCAN": -1.12, "PBEsol": -1.14, "LDA": -1.26, "HSE06": -1.17}, {"member": "Ta", "r²SCAN+rVV10": -1.21, "r²SCAN": -1.12, "PBEsol": -1.14, "LDA": -1.25, "HSE06": -1.16}, {"member": "V", "r²SCAN+rVV10": -1.99, "r²SCAN": -2.0, "PBEsol": -1.88, "LDA": -2.65, "HSE06": -2.28}], "agreement": {"margin": 0.015, "all methods": {"on_each_member's_sign": {"agree": 3, "disagree": 0}, "on_each_pair's_order": {"agree": 2, "disagree": 0, "too_close_to_tell": 1}}, "r²SCAN against r²SCAN+rVV10": {"on_each_member's_sign": {"agree": 3, "disagree": 0}, "on_each_pair's_order": {"agree": 2, "disagree": 0, "too_close_to_tell": 1}, "mean_difference": 0.0567, "mean_absolute_difference_as_percent_of_the_mean_size": 4.3, "mean_absolute_difference_in_changes_between_members_as_percent_of_their_mean_size": 12.8}, "PBEsol against r²SCAN+rVV10": {"on_each_member's_sign": {"agree": 3, "disagree": 0}, "on_each_pair's_order": {"agree": 2, "disagree": 0, "too_close_to_tell": 1}, "mean_difference": 0.0833, "mean_absolute_difference_as_percent_of_the_mean_size": 5.7, "mean_absolute_difference_in_changes_between_members_as_percent_of_their_mean_size": 5.1}, "LDA against r²SCAN+rVV10": {"on_each_member's_sign": {"agree": 3, "disagree": 0}, "on_each_pair's_order": {"agree": 2, "disagree": 0, "too_close_to_tell": 1}, "mean_difference": -0.25, "mean_absolute_difference_as_percent_of_the_mean_size": 17.0, "mean_absolute_difference_in_changes_between_members_as_percent_of_their_mean_size": 79.5}, "HSE06 against r²SCAN+rVV10": {"on_each_member's_sign": {"agree": 3, "disagree": 0}, "on_each_pair's_order": {"agree": 2, "disagree": 0, "too_close_to_tell": 1}, "mean_difference": -0.0667, "mean_absolute_difference_as_percent_of_the_mean_size": 8.6, "mean_absolute_difference_in_changes_between_members_as_percent_of_their_mean_size": 43.6}}}, {"quantity": "the polar phase's d33 with its plane clamped, in pm/V", "methods_and_checks": ["DFT, for one domain at 0 K, from structures that the learned potential PET-MAD proposed. Each functional has its own relaxations. Signs are for an axis along the polarisation, as counted from the fluorite structure. This quantity wasn't checked against measurements in HfO2 or ZrO2."], "members": [{"member": "Nb", "r²SCAN+rVV10": -2.91, "r²SCAN": -2.68, "PBEsol": -2.86, "LDA": -3.03, "HSE06": -2.78}, {"member": "Ta", "r²SCAN+rVV10": -2.84, "r²SCAN": -2.63, "PBEsol": -2.8, "LDA": -2.96, "HSE06": -2.69}, {"member": "V", "r²SCAN+rVV10": -5.38, "r²SCAN": -5.64, "PBEsol": -5.35, "LDA": -8.73, "HSE06": -6.61}], "agreement": {"margin": 0.05, "all methods": {"on_each_member's_sign": {"agree": 3, "disagree": 0}, "on_each_pair's_order": {"agree": 2, "disagree": 0, "too_close_to_tell": 1}}, "r²SCAN against r²SCAN+rVV10": {"on_each_member's_sign": {"agree": 3, "disagree": 0}, "on_each_pair's_order": {"agree": 2, "disagree": 0, "too_close_to_tell": 1}, "mean_difference": 0.06, "mean_absolute_difference_as_percent_of_the_mean_size": 6.3, "mean_absolute_difference_in_changes_between_members_as_percent_of_their_mean_size": 19.3}, "PBEsol against r²SCAN+rVV10": {"on_each_member's_sign": {"agree": 3, "disagree": 0}, "on_each_pair's_order": {"agree": 3, "disagree": 0}, "mean_difference": 0.04, "mean_absolute_difference_as_percent_of_the_mean_size": 1.1, "mean_absolute_difference_in_changes_between_members_as_percent_of_their_mean_size": 0.8}, "LDA against r²SCAN+rVV10": {"on_each_member's_sign": {"agree": 3, "disagree": 0}, "on_each_pair's_order": {"agree": 3, "disagree": 0}, "mean_difference": -1.2, "mean_absolute_difference_as_percent_of_the_mean_size": 32.3, "mean_absolute_difference_in_changes_between_members_as_percent_of_their_mean_size": 127.2}, "HSE06 against r²SCAN+rVV10": {"on_each_member's_sign": {"agree": 3, "disagree": 0}, "on_each_pair's_order": {"agree": 3, "disagree": 0}, "mean_difference": -0.317, "mean_absolute_difference_as_percent_of_the_mean_size": 13.6, "mean_absolute_difference_in_changes_between_members_as_percent_of_their_mean_size": 54.3}}}, {"quantity": "the tetragonal phase's mean static permittivity", "methods_and_checks": ["DFT, for one domain at 0 K, from structures that the learned potential PET-MAD proposed. Each functional has its own relaxations. Against measurements, the static permittivity of stress-free cells in r²SCAN+rVV10 had errors of −31 to +145% (8 values) in HfO2 and its alloys and −11 to +27% (6 values) in ZrO2 and its alloys."], "members": [{"member": "Nb", "note": "In every method the tetragonal cell has distorted with the cell's own period, and only 61 to 79% of the Hf and Zr that could have eight bonds keep them. That can halve its permittivity.", "r²SCAN+rVV10": 48.5, "r²SCAN": 44.2, "PBEsol": 45.3, "LDA": 54.6, "HSE06": 40.1}, {"member": "Ta", "note": "In every method the tetragonal cell has distorted with the cell's own period, and only 25 to 57% of the Hf and Zr that could have eight bonds keep them. That can halve its permittivity.", "r²SCAN+rVV10": 31.7, "r²SCAN": 37.3, "PBEsol": 32.7, "LDA": 28.4, "HSE06": 28.6}, {"member": "V", "note": "In every method the tetragonal cell has distorted with the cell's own period, and only 39 to 43% of the Hf and Zr that could have eight bonds keep them. That can halve its permittivity.", "r²SCAN+rVV10": 34.3, "r²SCAN": 35.6, "PBEsol": 34.6, "LDA": 31.7, "HSE06": 34.8}], "agreement": {"margin": 0.4, "all methods": {"on_each_member's_sign": {"agree": 3, "disagree": 0}, "on_each_pair's_order": {"agree": 2, "disagree": 1}}, "r²SCAN against r²SCAN+rVV10": {"on_each_member's_sign": {"agree": 3, "disagree": 0}, "on_each_pair's_order": {"agree": 2, "disagree": 1}, "mean_difference": 0.867, "mean_absolute_difference_as_percent_of_the_mean_size": 9.8, "mean_absolute_difference_in_changes_between_members_as_percent_of_their_mean_size": 58.9}, "PBEsol against r²SCAN+rVV10": {"on_each_member's_sign": {"agree": 3, "disagree": 0}, "on_each_pair's_order": {"agree": 3, "disagree": 0}, "mean_difference": -0.633, "mean_absolute_difference_as_percent_of_the_mean_size": 3.9, "mean_absolute_difference_in_changes_between_members_as_percent_of_their_mean_size": 25.0}, "LDA against r²SCAN+rVV10": {"on_each_member's_sign": {"agree": 3, "disagree": 0}, "on_each_pair's_order": {"agree": 3, "disagree": 0}, "mean_difference": 0.0667, "mean_absolute_difference_as_percent_of_the_mean_size": 10.5, "mean_absolute_difference_in_changes_between_members_as_percent_of_their_mean_size": 56.0}, "HSE06 against r²SCAN+rVV10": {"on_each_member's_sign": {"agree": 3, "disagree": 0}, "on_each_pair's_order": {"agree": 3, "disagree": 0}, "mean_difference": -3.67, "mean_absolute_difference_as_percent_of_the_mean_size": 10.5, "mean_absolute_difference_in_changes_between_members_as_percent_of_their_mean_size": 53.0}}}, {"quantity": "the monoclinic phase's mean static permittivity", "methods_and_checks": ["DFT, for one domain at 0 K, from structures that the learned potential PET-MAD proposed. Each functional has its own relaxations. Against measurements, the static permittivity of stress-free cells in r²SCAN+rVV10 had errors of −31 to +145% (8 values) in HfO2 and its alloys and −11 to +27% (6 values) in ZrO2 and its alloys."], "members": [{"member": "Nb", "r²SCAN+rVV10": 19.6, "r²SCAN": 20.0, "PBEsol": 20.6, "LDA": 19.5, "HSE06": 19.3}, {"member": "Ta", "r²SCAN+rVV10": 18.8, "r²SCAN": 19.2, "PBEsol": 19.7, "LDA": 18.9, "HSE06": 18.4}, {"member": "V", "r²SCAN+rVV10": 21.2, "r²SCAN": 20.4, "PBEsol": 20.7, "LDA": 19.8, "HSE06": 18.9}], "agreement": {"margin": 0.2, "all methods": {"on_each_member's_sign": {"agree": 3, "disagree": 0}, "on_each_pair's_order": {"agree": 2, "disagree": 1}}, "r²SCAN against r²SCAN+rVV10": {"on_each_member's_sign": {"agree": 3, "disagree": 0}, "on_each_pair's_order": {"agree": 3, "disagree": 0}, "mean_difference": 0.0, "mean_absolute_difference_as_percent_of_the_mean_size": 2.7, "mean_absolute_difference_in_changes_between_members_as_percent_of_their_mean_size": 50.0}, "PBEsol against r²SCAN+rVV10": {"on_each_member's_sign": {"agree": 3, "disagree": 0}, "on_each_pair's_order": {"agree": 2, "disagree": 0, "too_close_to_tell": 1}, "mean_difference": 0.467, "mean_absolute_difference_as_percent_of_the_mean_size": 4.0, "mean_absolute_difference_in_changes_between_members_as_percent_of_their_mean_size": 62.5}, "LDA against r²SCAN+rVV10": {"on_each_member's_sign": {"agree": 3, "disagree": 0}, "on_each_pair's_order": {"agree": 3, "disagree": 0}, "mean_difference": -0.467, "mean_absolute_difference_as_percent_of_the_mean_size": 2.7, "mean_absolute_difference_in_changes_between_members_as_percent_of_their_mean_size": 62.5}, "HSE06 against r²SCAN+rVV10": {"on_each_member's_sign": {"agree": 3, "disagree": 0}, "on_each_pair's_order": {"agree": 2, "disagree": 1}, "mean_difference": -1.0, "mean_absolute_difference_as_percent_of_the_mean_size": 5.0, "mean_absolute_difference_in_changes_between_members_as_percent_of_their_mean_size": 83.3}}}]}